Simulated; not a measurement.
{"formula": "Ga5Al", "space_group": "I4/mcm", "property": "electric field gradients and quadrupole couplings", "method": {"name": "r²SCAN", "program": "dft", "known_error": "In our tests on 74 crystals, 83 quadrupole couplings of various elements lay typically 10% from the measured ones, and within 25% four times in five, though small ones can be far off."}, "notes": ["The gradients are for atoms at rest. Vzz is the tensor's principal value of largest size. A coupling is the size of eQVzz/h, for the isotope's tabulated quadrupole moment Q (Stone, IAEA, INDC(NDS)-0833, 2021). A site's number counts its element's sites in the structure's order."], "caution": "Some of these results are doubtful; see the notes after them.", "values": {"sites": {"Ga1": {"Vzz_1e21_V_per_m2": -1.96, "asymmetry": 0.0, "isotope": "69Ga", "quadrupole_coupling_size_MHz": 8.09, "highest_NQR_line_MHz": 4.04}, "Ga2": {"Vzz_1e21_V_per_m2": 1.46, "asymmetry": 0.24, "isotope": "69Ga", "quadrupole_coupling_size_MHz": 6.06, "highest_NQR_line_MHz": 3.06}, "Al": {"Vzz_1e21_V_per_m2": 0.64, "asymmetry": 0.0, "Vzz_axis": "along c (towards a neighbouring Ga)", "isotope": "27Al", "quadrupole_coupling_size_MHz": 2.26, "highest_NQR_line_MHz": 0.679}}}, "structure": {"cell": {"a": 6.345, "c": 10.919}, "sites": [["Ga", "4c", 0, 0, 0], ["Ga", "16l", 0.1464, 0.6464, 0.1317], ["Al", "4a", 0, 0, 0.25]], "relaxed_in": "r²SCAN", "starting_structure": "a calculated one from the Alexandria database"}, "ground_state": {"method": "r²SCAN", "program": "dft", "energy_above_hull_meV_per_atom": 108, "magnetic_order": "none"}, "notes_on_the_results": {"notes": ["By Löwdin's projections, Al's p orbital along the axis of Vzz holds 0.63 electrons, and the two across it 0.69 each on average. These counts move charge from anions to cations, so they compare only between sites with like neighbours, and to about 0.03 electron. In our tests an imbalance of under 0.2 electron followed the gradient poorly.", "At Ga1 and Ga2, a coarser mesh of k-points may change the gradient by up to a quarter, or by 0.04 × 10²¹ V/m² where it is small."]}, "run_times": {"this_property": ["r²SCAN single point with electric field gradients (12 atoms, 800 k-points): 9 s on 16 vCPUs (AMD EPYC).", "r²SCAN single point with electric field gradients (12 atoms, 432 k-points): 18 s on 4 vCPUs (AMD EPYC).", "r²SCAN single point (12 atoms, 432 k-points): 27 s on 4 vCPUs (AMD EPYC).", "Together these used 5.4 vCPU-minutes."]}}